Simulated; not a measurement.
{"formula": "Ca(OH)2", "space_group": "P-3m1", "property": "relaxed structure and ground state", "method": {"name": "PBEsol", "program": "VASP 6.6.1", "in_general": "The crystal is relaxed with density functional theory in VASP, a plane-wave PAW code, using PBEsol, a GGA functional, with spin. DFT starts from a learned potential's guess (PET-MAD or PET-OMat) where that lies near the starting structure, and from the starting structure too where the guess goes far. A few collinear magnetic orders are tried wherever a moment survives, and the relaxation keeps the starting symmetry unless such an order lowers it. All this is at 0 K, for perfectly ordered crystals, without zero-point energy, spin–orbit coupling, a Hubbard U or long-range dispersion forces. VASP gives the energies, forces and stresses, and our own optimiser moves the atoms and the cell, with the stress corrected for the finite cutoff."}, "values": {"volume_Å3_per_atom": 10.46, "density_g_per_cm3": 2.35, "formation_energy_eV_per_atom": -1.954, "band_gap_eV": 4.2, "least_direct_gap_eV": 4.2, "magnetic_order": "none"}, "structure": {"cell": {"a": 3.559, "c": 4.766}, "sites": [["Ca", "1a", 0, 0, 0], ["O", "2d", "1/3", "2/3", 0.2388], ["H", "2d", "1/3", "2/3", 0.4434]], "relaxed_in": "PBEsol", "starting_structure": "a measured one from the Crystallography Open Database", "before_relaxation": {"space_group": "P-3m1", "cell": {"a": 3.589, "c": 4.911}, "sites": [["Ca", "1a", 0, 0, 0], ["O", "2d", "1/3", "2/3", 0.2341], ["H", "2d", "1/3", "2/3", 0.4285]]}}, "measured": ["Measured at an unlisted temperature: a = 3.589 Å and c = 4.911 Å (Acta Crystallographica B 49, 812, 1993; COD 1001769). The relaxed volume is 4.6% smaller. In the measured cell, the relaxed fractional coordinates put every atom within 0.08 Å of its measured place."], "notes_on_the_results": {"notes": ["Relaxed Ca(OH)₂: space group P-3m1, 5 atoms in the primitive cell, 10.46 Å³ per atom, 2.35 g/cm³", "Neighbours: Ca has 6 O at 2.35 Å [CaO₆ octahedron, angles 81 to 99°]. O has 1 H at 0.98 Å and 3 Ca at 2.35 Å. H has 1 O at 0.98 Å, and faces 3 O at 2.55 Å (O–H···O 126°). The shortest Ca–Ca distance is 3.56 Å.", "The strongest bonds, judged by their lengths, form layers, and the shortest contact between those is H–H at 2.12 Å. Between atoms other than H it is O–O at 3.23 Å.", "Formation energy: −1.954 eV per atom, from fcc Ca (space group Fm-3m), O₂ molecules and H₂ molecules.", "Magnetism: no moments survive from a start with parallel spins.", "Band gap (PBEsol): 4.20 eV, direct, at Γ."]}, "run_times": {"this_calculation": ["VASP, PBEsol single point (5 atoms, 100 k-points, spin-polarised, light settings): 12 s on 16 vCPUs (Intel Xeon).", "The learned potential PET-OMat, finite-difference Hessian to precondition DFT's relaxation, 2 runs (5 atoms): 9 to 11 s each on 4 vCPUs (Intel Xeon).", "VASP, PBEsol relaxation, 2 runs (5 atoms): 21 s (100 k-points, 4 steps) and 23 s (525 k-points, 3 steps) on 16 vCPUs (AMD EPYC).", "VASP, PBEsol single point with band energies (5 atoms, 240 k-points, bands at 134 k-points): 16 s on 16 vCPUs (AMD EPYC).", "Together these used 21 vCPU-minutes."]}}